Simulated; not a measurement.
{"formula": "RbGdAgTe3", "space_group": "Cmcm", "property": "Mössbauer parameters", "of": {"nucleus": "155Gd"}, "method": {"name": "r²SCAN+rVV10", "program": "dft", "known_error": "In our tests its isomer shifts missed 17 measured ones by 0.02 mm/s on average, of a range of 0.7."}, "notes": ["The parameters are for atoms at rest. Velocities are for the γ ray of 86.5 keV. The coupling is eQVzz, for the ground level's tabulated quadrupole moment Q of +1270 mb (Stone, IAEA, INDC(NDS)-0833, 2021).", "The isomer shift is against a source in SmPd₃, from the density at the nucleus by a straight line that is fitted to the measured shifts of 17 sites. Thirteen of those sites are in closely related silicides, and none is in an oxide. In our tests on three metals, Vzz was 0.4 to 1.6 times the measured one.", "Spin–orbit coupling is left out, which can move the gradients at and beside Gd and Te. In our tests it moved some heavy elements' by next to nothing, and Bi's in Bi₂Se₃ by over half.", "The gradients are those of the magnetic state, whose order, uneven filling of the orbitals or slight distortion can give a site a gradient or an asymmetry that the structure's symmetry forbids.", "Where the asymmetry is near 1, the signs and Vzz's axis say little."], "caution": "The crystal's structure or ground state is in some doubt; see the notes after the results.", "values": {"sites": {"Gd": {"isomer_shift_mm_per_s": 0.53, "quadrupole_coupling_mm_per_s": -2.35, "Vzz_1e21_V_per_m2": -5.35, "asymmetry": 0.9, "Vzz_axis": "at 49° to its shortest bond (to Te)"}}}, "structure": {"cell": {"a": 4.323, "b": 16.517, "c": 11.37}, "sites": [["Rb", "4c", 0, 0.2475, 0.25], ["Ag", "4c", 0, 0.5337, 0.25], ["Gd", "4a", 0, 0, 0], ["Te", "4c", 0, 0.9253, 0.25], ["Te", "8f", 0, 0.3701, 0.5513]], "relaxed_in": "r²SCAN+rVV10", "starting_structure": "a calculated one from the Open Quantum Materials Database"}, "ground_state": {"method": "r²SCAN+rVV10", "program": "dft", "energy_above_hull_meV_per_atom": 63, "magnetic_order": "ferromagnetic", "kind_of_order_is_decided_in_this_method": false}, "notes_on_the_results": {"notes": ["No hyperfine field is given, since in our tests at Eu and Gd its contact part was 3 to 8 times the whole measured field.", "The remaining notes are on the crystal's structure and ground state.", "The magnetic order is undecided, since the lowest states are too close to rank with confidence.", "r²SCAN+rVV10 can choose the wrong magnetic order in a metal."]}, "run_times": {"this_property": ["r²SCAN+rVV10 single point with electric field gradients, 2 runs (12 atoms, spin-polarised): 2.9 min (270 k-points) and 3.0 min (450 k-points) on 16 vCPUs (Intel Xeon)."]}}